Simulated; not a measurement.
{"material": "bilayer CrPSe₃", "family": "van der Waals bilayers", "design": {"layer": "CrPSe3"}, "joint": "bilayer CrPSe₃", "method": "Two layers in vacuum, at 0 K, with their atoms and lattice relaxed in r²SCAN+rVV10 (PAW, 500 eV, and 700 eV for the lattice). They are also pressed up to 1.2 Å closer and relaxed again, and the lower minimum is kept. Stiffnesses are those between the layers' centres of mass, with each plane of atoms free to move as a whole, and that for shear is the mean of two directions. The parted layers keep the joint's lattice. Where a crystal has two unlike gaps that alternate, only one is calculated. Band gaps are found on a k-mesh, where any spin–orbit shift is r²SCAN's, and any shift to HSE06 is interpolated from a mesh that may be coarser. Energies and forces have no spin–orbit coupling or dipole correction. No other stacking, magnetic order or charge-density wave is sought.", "check_against_measurements": {"summary": "Against the shear modes of few-layer graphene, hBN and 18 stacks of chalcogenides, measured by Raman scattering or pump and probe, the mean shear stiffness was 38% off in a change between two of them, and it met the check's bar only without Bi₂Te₃ (Zhao et al., 2014), which had been set aside beforehand. It was too low in every case, and by 26 to 62% in the tellurides, among them MnBi₂Te₄ (Bartram et al., 2022), the only magnet or ternary, and one crystal's softer direction was threefold off (Froehlicher et al., 2017). Against breathing modes the normal stiffness was too low in 17 of 20 crystals, and most of its error is from Bi₂Te₃ and MnBi₂Te₄, whose measurements others contradict. The gap was 0.15 Å wider on average than 26 bulk crystals' (Crystallography Open Database), or 0.08 Å without the four whose outermost atoms are pnictogens. The work of separation missed its bar, and at 0.19 J/m² off in a change did no better than predicting none.", "properties": {"shear stiffness": {"bar": "met", "least_change_taken_as_resolved": "40%"}, "normal stiffness": {"bar": "missed, with an error in a change of 76% on all 20 crystals, against a bar of 28%, and 104% for predicting no change", "least_change_taken_as_resolved": "80%"}, "gap between the layers": {"bar": "missed, with an error in a change of 0.33 Å, against a bar of 0.15, and 0.64 for predicting no change", "least_change_taken_as_resolved": "0.35 Å"}}, "failed": {"work of separation": "an error in a change of 0.19 J/m², against a bar of 0.10 and 0.19 for predicting no change"}}, "start": "The layers began as they lie in a library's structure of the crystal, which a learned potential had relaxed. Their gap began at 3.62 Å. Once relaxed, they were pressed 1.0 Å closer and relaxed again, which led to the same energy, within 0.002 J/m².", "spins": "The spins began parallel. The cell's moment is 12.00 μB.", "k_mesh": [10, 10], "values": {"normal_stiffness_GPa_per_nm": 61.9, "breathing_mode_per_cm": 33.9, "breathing_mode_share_of_rigid_motion": 1.0, "shear_stiffness_GPa_per_nm": 6.1, "shear_modes_per_cm": [10.6, 10.7], "gap_between_outermost_nuclei_angstrom": 3.165, "nearest_atoms": "P–P", "nearest_distance_angstrom": 3.17, "work_of_separation_J_per_m2": 0.308, "rigid_pull_angstrom_and_J_per_m2": [[-0.364, 0.0622], [-0.184, 0.013], [-0.004, 0.0], [0.176, 0.0081], [0.356, 0.0277], [0.536, 0.053], [0.716, 0.08], [0.896, 0.1064], [1.076, 0.131]], "one_layer_as_it_lies_in_the_joint": {"method": "HSE06 without spin–orbit coupling", "band_gap_eV": 0.79}, "bilayer": {"method": "HSE06 without spin–orbit coupling", "band_gap_eV": 0.51}}, "structure_before_relaxing": {"lattice_angstrom": [[6.3468, 0.0, 0.0], [-3.1654, 5.5011, 0.0], [0.0, 0.0, 25.92]], "symbols": ["Cr", "Cr", "Se", "Se", "Se", "Se", "Se", "Se", "P", "P", "Cr", "Cr", "Se", "Se", "Se", "Se", "Se", "Se", "P", "P"], "positions_angstrom": [[3.182, 1.83, 9.616], [-0.001, 3.671, 9.616], [-1.152, 2.005, 8.087], [1.16, 2.005, 11.151], [4.333, 3.496, 11.146], [2.312, 0.002, 8.087], [2.022, 3.496, 8.082], [0.869, 5.5, 11.146], [0.003, 0.005, 8.491], [3.179, 5.497, 10.742], [4.238, 3.656, 16.304], [1.055, 5.496, 16.304], [-0.096, 3.83, 14.774], [2.215, 3.831, 17.838], [-0.958, 5.322, 17.833], [3.368, 1.827, 14.774], [3.078, 5.322, 14.769], [5.091, 1.824, 17.833], [1.058, 1.83, 15.178], [1.053, 1.821, 17.429]], "layer": [0, 0, 0, 0, 0, 0, 0, 0, 0, 0, 1, 1, 1, 1, 1, 1, 1, 1, 1, 1]}, "structure": {"lattice_angstrom": [[6.3556, -0.0025, 0.0], [-3.1719, 5.5075, 0.0], [0.0, 0.0, 25.92]], "symbols": ["Cr", "Cr", "Se", "Se", "Se", "Se", "Se", "Se", "P", "P", "Cr", "Cr", "Se", "Se", "Se", "Se", "Se", "Se", "P", "P"], "positions_angstrom": [[3.709, 2.748, 9.756], [0.532, 4.586, 9.756], [-0.508, 2.714, 8.264], [1.753, 3.031, 11.266], [4.932, 4.301, 11.269], [2.605, 0.913, 8.264], [2.672, 4.62, 8.264], [1.268, 6.419, 11.269], [0.528, 0.914, 9.106], [3.712, 6.418, 11.379], [3.708, 2.746, 16.168], [0.531, 4.584, 16.168], [-0.691, 3.031, 14.655], [1.568, 2.712, 17.66], [-1.608, 4.621, 17.66], [2.972, 0.912, 14.655], [2.487, 4.301, 14.658], [4.807, 0.911, 17.66], [0.528, 0.914, 14.545], [0.528, 0.913, 16.818]], "layer": [0, 0, 0, 0, 0, 0, 0, 0, 0, 0, 1, 1, 1, 1, 1, 1, 1, 1, 1, 1]}, "run_times": ["r²SCAN+rVV10 relaxation of the lattice in the DFT code, 2 runs (20 atoms): 524 to 1,831 s each on 16 vCPUs (AMD EPYC).", "r²SCAN+rVV10 relaxation, 3 runs (10 to 20 atoms): 58 to 220 s each on 16 vCPUs (Intel Xeon).", "r²SCAN+rVV10 single points, 66 runs (20 atoms): 39 to 530 s each on 16 vCPUs (AMD EPYC, Intel Xeon).", "r²SCAN+rVV10 band edges, 4 runs (10 to 20 atoms): 37 to 167 s each on 16 vCPUs (AMD EPYC, Intel Xeon).", "HSE06 band edges, 2 runs (10 to 20 atoms): 257 to 609 s each on 16 vCPUs (AMD EPYC)."]}